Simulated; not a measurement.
{"formula": "La2NiRh4Sb3", "space_group": "P-4m2", "property": "electric field gradients and quadrupole couplings", "method": {"name": "r²SCAN", "program": "our DFT code", "known_error": "In our tests on 74 crystals, none a known magnet or with a U, 83 quadrupole couplings lay typically 10% from the measured ones, but small ones can be far off, and in four salts with nearly degenerate d orbitals Fe's Mössbauer splittings were mostly 1.6 to 3 times too large."}, "notes": ["The gradients are for atoms at rest. Vzz is the tensor's principal value of largest size. A coupling is the size of eQVzz/h, for the isotope's tabulated quadrupole moment Q (Stone, IAEA, INDC(NDS)-0833, 2021). A site's number counts its element's sites in the structure's order.", "Spin–orbit coupling is left out, which can move the gradients at and beside Sb. In our tests it moved some heavy elements' by next to nothing, and Bi's in Bi₂Se₃ by over half.", "The gradient at Ni is less sure than the known error says. In our repeats of gradients over 0.3 × 10²¹ V/m² that passed our other checks, our DFT code's and VASP's sizes differed by over a quarter at 17 of 48 sites of Ni and 12 of 44 of Ir, against 4% of all others.", "The gradients are those of the magnetic state, whose order, uneven filling of the orbitals or slight distortion can give a site a gradient or an asymmetry that the structure's symmetry forbids. Where it makes a site's atoms differ, the largest is given. An NQR line leaves out the hyperfine field of that order, which would split it.", "The remaining notes are on the crystal's structure and ground state.", "r²SCAN can give a metal moments that are too large, or that the real one lacks, and can choose the wrong order."], "caution": "Some of these results are doubtful; see the notes after them.", "structure": {"cell": {"a": 4.398, "c": 10.65}, "sites": [["La", "2g", 0, 0.5, 0.2376], ["Ni", "1a", 0, 0, 0], ["Rh", "1c", 0.5, 0.5, 0.5], ["Rh", "1d", 0, 0, 0.5], ["Rh", "2g", 0, 0.5, 0.8775], ["Sb", "1b", 0.5, 0.5, 0], ["Sb", "2g", 0, 0.5, 0.6364]], "relaxed_in": "r²SCAN", "starting_structure": "a calculated one from the Alexandria database"}, "values": {"sites": {"La": {"Vzz_1e21_V_per_m2": 1.78, "asymmetry": 0.12, "isotope": "139La", "quadrupole_coupling_size_MHz": 8.85, "highest_NQR_line_MHz": 1.89}, "Ni": {"Vzz_1e21_V_per_m2": 2.2, "asymmetry": 0.0, "isotope": "61Ni", "quadrupole_coupling_size_MHz": 8.62, "highest_NQR_line_MHz": 4.31}, "Rh1": {"Vzz_1e21_V_per_m2": -2.94, "asymmetry": 0.0}, "Rh2": {"Vzz_1e21_V_per_m2": -1.9, "asymmetry": 0.0}, "Rh3": {"Vzz_1e21_V_per_m2": 7.14, "asymmetry": 0.8}, "Sb1": {"Vzz_1e21_V_per_m2": -2.16, "asymmetry": 0.0, "Vzz_axis": "along c", "isotope": "121Sb", "quadrupole_coupling_size_MHz": 28.3, "highest_NQR_line_MHz": 8.5}, "Sb2": {"Vzz_1e21_V_per_m2": -6.19, "asymmetry": 0.38, "Vzz_axis": "along c (towards a neighbouring Rh)", "isotope": "121Sb", "quadrupole_coupling_size_MHz": 81.2, "highest_NQR_line_MHz": 23.7}}}, "ground_state": {"method": "r²SCAN", "program": "our DFT code", "energy_above_hull_meV_per_atom": 12, "magnetic_order": "ferromagnetic", "kind_of_order_is_decided_in_this_method": false}, "notes_on_the_results": {"notes": ["By Löwdin's projections, Sb1's p orbital along the axis of Vzz holds 1.17 electrons, and the two across it 1.20 each on average; Sb2's p orbital along the axis of Vzz holds 1.15 electrons, and the two across it 1.14 each on average. These counts move charge from anions to cations, so they compare only between sites with like neighbours, and to about 0.03 electron. In our tests an imbalance of under 0.2 electron followed the gradient poorly.", "At La, Ni, Rh1, Rh2 and Rh3, a coarser mesh of k-points may change the gradient by up to a quarter, or by 0.04 × 10²¹ V/m² where it is small.", "The remaining notes are on the crystal's structure and ground state.", "The magnetic order is undecided, since the lowest states are too close to rank with confidence."]}, "run_times": {"this_property": ["Our DFT code, r²SCAN single point with electric field gradients, 2 runs (10 atoms, spin-polarised): 68 s (968 k-points) and 2.5 min (1,960 k-points) on 16 vCPUs (AMD EPYC).", "Our DFT code, r²SCAN single point (10 atoms, 512 k-points, spin-polarised): 69 s on 16 vCPUs (AMD EPYC).", "Together these used 76 vCPU-minutes."]}}